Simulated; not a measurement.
{"material": "amorphous BeO on monolayer MoS₂", "family": "amorphous insulators on monolayer channels", "design": {"channel": "MoS2", "host": "Be", "guest": null, "share": 0.3, "nitrogen": 0}, "what": "one periodic stack of amorphous BeO and monolayer MoS₂, with two interfaces", "formula": "Be84Mo12H8O88S24", "method": "A stack is periodic, with one perfect trigonal prismatic sheet of 12 formula units between the two faces of a film of the insulator. The film was melted and quenched alone by the learned potential PET-MAD, with every mass set to 25 u, and four hydrogens on each face, which extra anions balance (two H₂O in an oxide). Restraints kept it within 21 Å, the anions apart, and each hydrogen on an anion near its face. That potential, with D3's dispersion, laid the sheet on the film and set the stack's height. Then r²SCAN+rVV10 relaxed its atoms for up to about eight steps at Γ, and r²SCAN at one other k-point lined up the sheet and the film's middle by the potentials at their atoms. The insulator's edges are medians over 6 cells of the glass alone, which PET-MAD quenched and r²SCAN relaxed. They are from PBE0 with 1/ε∞ of exact exchange, in one snapshot of PET-MAD's zero-point and 300 K vibrations. The sheet is cut from the 2H crystal, as r²SCAN+rVV10 relaxes that. Its edges are the free sheet's in HSE06, each moved as spin–orbit coupling moves r²SCAN's. The code is our DFT code, but for the crystal, the spin–orbit shifts and the glass's ε∞, which are VASP's.", "check_against_measurements": {"summary": "This method failed its check, against 20 barriers for holes by photoemission on MoS₂ and WS₂ of one or more layers. A change of insulator was 1.31 eV off (root mean square), where 0.5 was allowed and predicting no change gives 1.28. The values were 1.0 eV off, and the worst, one each of TiO₂ and ZnO, 2.5 eV. Three changes of channel on silica were 0.95 eV off, against 0.57. Six conduction edges by internal photoemission were from 0.4 eV too low to 1.4 eV too high. These figures are from before hydrogen was tethered to the anions in the melt. The channel's gap, which the barrier for electrons subtracts, is unchecked, as are the density, the permittivity and the bonds.", "properties": {}}, "caveats": ["The barriers rest on the dipoles of the film's faces, which the potential and the assumed amount of hydrogen set, and the standard errors leave that out. The potential feels no long-range field, and nothing keeps a film unpolarised. So a stack's barriers are for the film's middle, between faces whose own can differ by 2 eV. An insulator that is grown on a sheet may meet it quite differently, and its screening of the sheet's gap isn't included.", "A stack has a gap if r²SCAN gives it over 0.3 eV at its one k-point. The others are averaged in, and the mean is unsound if they are the majority.", "By our own rule, a cell is partly crystallised if its cations' strongest Bragg peak is over half a perfect crystal's. Glassy ones have 0.15 to 0.4 of it, and some lie between.", "The hybrid's gaps of these glasses can miss those of real films by about 2 eV either way. Silica's is 9.9 eV against a measured 8.9 (Afanas'ev and Stesmans, 2000).", "The quick quench leaves defects in some films, such as molecules of water, or silicon with under four anions."], "this_stack": {"electron_barrier_ev": 3.865, "hole_barrier_ev": 2.382, "r2scan_gap_at_one_k_point_ev": 2.056}, "mean_of_all_stacks": {"electron_barrier_ev": 4.102, "hole_barrier_ev": 2.145, "percent_with_a_gap": 100.0}, "partly_crystallised": false, "strongest_bragg_peak_of_the_cations": 0.133, "closest_pair_across_without_hydrogen": {"atoms": "S–O", "angstrom": 2.91}, "hydrogens_on_no_anion": 0, "oxygens_with_two_or_more_hydrogens": 0, "quench_ps": 15.6, "structure_from_learned_potential": {"lattice_angstrom": [[11.0, 0.0, 0.0], [-5.5, 9.526, 0.0], [0.0, 0.0, 22.864]], "sites_fractional": [["Mo", 0.1702, 0.6728, 0.0698], ["S", 0.836, 0.34, 0.0021], ["S", 0.8374, 0.3399, 0.1373], ["Mo", 0.3366, 0.0053, 0.0699], ["S", 0.0038, 0.6722, 0.0014], ["S", 0.0039, 0.6735, 0.1375], ["Mo", 0.1709, 0.1726, 0.0697], ["S", 0.8361, 0.8386, 0.0014], ["S", 0.8375, 0.8392, 0.1374], ["Mo", 0.3374, 0.5059, 0.0706], ["S", 0.0045, 0.1718, 0.0018], ["S", 0.0039, 0.1745, 0.137], ["Mo", 0.5031, 0.84, 0.0708], ["S", 0.1714, 0.5066, 0.0018], ["S", 0.1698, 0.5063, 0.1378], ["Mo", 0.5042, 0.34, 0.0704], ["S", 0.1706, 0.0061, 0.0013], ["S", 0.1689, 0.0046, 0.1365], ["Mo", 0.6712, 0.6724, 0.0703], ["S", 0.3383, 0.34, 0.0022], ["S", 0.3369, 0.3387, 0.1387], ["Mo", 0.8364, 0.0053, 0.0696], ["S", 0.5053, 0.675, 0.0041], ["S", 0.5041, 0.6731, 0.1386], ["Mo", 0.6693, 0.1723, 0.0698], ["S", 0.3373, 0.8387, 0.0022], ["S", 0.3356, 0.8392, 0.1385], ["Mo", 0.8369, 0.5071, 0.0698], ["S", 0.5027, 0.1733, 0.0023], ["S", 0.5033, 0.1729, 0.138], ["Mo", 0.0029, 0.8384, 0.0689], ["S", 0.6699, 0.5061, 0.002], ["S", 0.6709, 0.5064, 0.1383], ["Mo", 0.004, 0.34, 0.0693], ["S", 0.6689, 0.0052, 0.002], ["S", 0.6705, 0.0068, 0.1382], ["Be", 0.3217, 0.0491, 0.6359], ["O", 0.884, 0.7165, 0.4259], ["Be", 0.5187, 0.0388, 0.8518], ["Be", 0.6335, 0.7467, 0.4384], ["Be", 0.831, 0.8429, 0.8338], ["Be", 0.5962, 0.5675, 0.6454], ["Be", 0.971, 0.1487, 0.7154], ["Be", 0.5344, 0.1287, 0.7436], ["Be", 0.5222, 0.0401, 0.4525], ["O", 0.5169, 0.6133, 0.6892], ["Be", 0.4014, 0.8321, 0.62], ["O", 0.5393, 0.8562, 0.6549], ["O", 0.8696, 0.8217, 0.6491], ["Be", 0.6998, 0.856, 0.3361], ["O", 0.829, 0.4572, 0.2731], ["Be", 0.9379, 0.7302, 0.666], ["O", 0.8827, 0.7257, 0.8392], ["O", 0.6641, 0.9762, 0.3292], ["Be", 0.1388, 0.6903, 0.4912], ["Be", 0.826, 0.7008, 0.3548], ["Be", 0.7958, 0.2422, 0.5859], ["O", 0.244, 0.1819, 0.4157], ["O", 0.0677, 0.4947, 0.6212], ["Be", 0.9154, 0.1258, 0.8349], ["O", 0.1123, 0.9751, 0.3303], ["O", 0.583, 0.8322, 0.7682], ["O", 0.3175, 0.7594, 0.7303], ["Be", 0.9944, 0.2367, 0.3508], ["Be", 0.3956, 0.2187, 0.2918], ["Be", 0.9003, 0.3601, 0.4047], ["Be", 0.8548, 0.4375, 0.5014], ["Be", 0.9224, 0.5021, 0.6174], ["Be", 0.6984, 0.001, 0.7561], ["O", 0.0324, 0.0387, 0.7221], ["O", 0.4764, 0.8889, 0.8626], ["O", 0.6486, 0.466, 0.6448], ["O", 0.0146, 0.0358, 0.2498], ["O", 0.9053, 0.2289, 0.8848], ["O", 0.6469, 0.0474, 0.4916], ["O", 0.6665, 0.1056, 0.607], ["O", 0.2347, 0.8883, 0.8544], ["Be", 0.1758, 0.0796, 0.2666], ["O", 0.8555, 0.2393, 0.3585], ["Be", 0.6283, 0.4968, 0.4197], ["Be", 0.5696, 0.3193, 0.4797], ["O", 0.5335, 0.3356, 0.5457], ["Be", 0.1359, 0.8826, 0.4696], ["O", 0.1533, 0.7782, 0.4261], ["Be", 0.3809, 0.215, 0.5457], ["O", 0.4516, 0.0947, 0.8051], ["Be", 0.2899, 0.8057, 0.3865], ["Be", 0.3336, 0.0092, 0.3076], ["O", 0.2839, 0.6299, 0.3827], ["O", 0.2288, 0.1298, 0.7988], ["O", 0.7235, 0.503, 0.7618], ["O", 0.971, 0.7008, 0.3313], ["Be", 0.5047, 0.7043, 0.6362], ["O", 0.6224, 0.6717, 0.5908], ["O", 0.962, 0.6893, 0.7273], ["Be", 0.1607, 0.1264, 0.3593], ["O", 0.3042, 0.4521, 0.4645], ["O", 0.4188, 0.3663, 0.7427], ["Be", 0.3148, 0.8013, 0.8528], ["Be", 0.0594, 0.328, 0.6109], ["Be", 0.589, 0.66, 0.5244], ["O", 0.819, 0.8318, 0.3261], ["O", 0.3654, 0.6734, 0.5986], ["O", 0.446, 0.9119, 0.4102], ["O", 0.8954, 0.3336, 0.4701], ["Be", 0.4155, 0.62, 0.3599], ["Be", 0.676, 0.9282, 0.4871], ["Be", 0.7545, 0.1729, 0.8667], ["O", 0.5697, 0.258, 0.7101], ["Be", 0.2549, 0.3716, 0.5247], ["O", 0.677, 0.5614, 0.357], ["O", 0.5486, 0.5878, 0.7941], ["O", 0.2363, 0.647, 0.8361], ["O", 0.5835, 0.0307, 0.7243], ["O", 0.2614, 0.8508, 0.3233], ["Be", 0.4204, 0.5099, 0.744], ["Be", 0.0652, 0.0898, 0.7925], ["O", 0.9895, 0.094, 0.3628], ["Be", 0.9643, 0.5595, 0.3119], ["O", 0.2477, 0.2298, 0.3029], ["Be", 0.4832, 0.8513, 0.724], ["O", 0.8601, 0.7466, 0.5313], ["Be", 0.2616, 0.3719, 0.3184], ["O", 0.255, 0.6499, 0.4982], ["O", 0.0129, 0.1694, 0.4716], ["Be", 0.1136, 0.8376, 0.329], ["Be", 0.6687, 0.3447, 0.2786], ["Be", 0.2153, 0.5429, 0.5929], ["Be", 0.438, 0.2698, 0.6995], ["O", 0.4857, 0.3606, 0.427], ["O", 0.109, 0.5771, 0.285], ["O", 0.9467, 0.0027, 0.8379], ["Be", 0.7033, 0.4124, 0.7023], ["O", 0.7374, 0.0563, 0.8223], ["Be", 0.655, 0.3908, 0.5882], ["Be", 0.1856, 0.0559, 0.7223], ["O", 0.7884, 0.9057, 0.4515], ["Be", 0.7914, 0.6184, 0.4791], ["O", 0.7931, 0.7926, 0.7566], ["Be", 0.6636, 0.0195, 0.6634], ["O", 0.4176, 0.1375, 0.3465], ["O", 0.728, 0.4521, 0.4659], ["O", 0.956, 0.6567, 0.6136], ["Be", 0.1096, 0.3717, 0.7523], ["Be", 0.6293, 0.7215, 0.7521], ["O", 0.0579, 0.9647, 0.4679], ["O", 0.4127, 0.5016, 0.3251], ["O", 0.3132, 0.0763, 0.2505], ["Be", 0.839, 0.6716, 0.7706], ["Be", 0.5464, 0.4803, 0.3181], ["Be", 0.5592, 0.6501, 0.855], ["Be", 0.9895, 0.7089, 0.5505], ["Be", 0.5769, 0.4581, 0.7884], ["Be", 0.337, 0.3308, 0.4467], ["O", 0.6784, 0.797, 0.8666], ["O", 0.5392, 0.3611, 0.2795], ["Be", 0.3623, 0.2738, 0.7998], ["O", 0.5523, 0.7726, 0.4999], ["O", 0.859, 0.4281, 0.6838], ["Be", 0.9033, 0.8423, 0.4708], ["Be", 0.1404, 0.132, 0.4741], ["O", 0.6359, 0.6185, 0.4673], ["O", 0.0431, 0.299, 0.6832], ["O", 0.7944, 0.3848, 0.5726], ["Be", 0.3011, 0.5552, 0.8345], ["Be", 0.5789, 0.0299, 0.5536], ["Be", 0.9302, 0.0512, 0.4281], ["O", 0.4877, 0.155, 0.4596], ["O", 0.9291, 0.238, 0.5713], ["Be", 0.2943, 0.9201, 0.5647], ["O", 0.2133, 0.9347, 0.7418], ["O", 0.4065, 0.5629, 0.8818], ["Be", 0.1346, 0.5207, 0.3465], ["Be", 0.5391, 0.2356, 0.8456], ["Be", 0.3991, 0.747, 0.5301], ["Be", 0.8732, 0.9101, 0.706], ["Be", 0.5449, 0.8917, 0.3726], ["Be", 0.9625, 0.9679, 0.315], ["O", 0.3413, 0.0757, 0.5717], ["Be", 0.6131, 0.8835, 0.8384], ["Be", 0.2199, 0.6219, 0.7658], ["Be", 0.2718, 0.5671, 0.4485], ["Be", 0.2523, 0.845, 0.7064], ["O", 0.9875, 0.5129, 0.3802], ["O", 0.8047, 0.0285, 0.7026], ["O", 0.2086, 0.4031, 0.5804], ["Be", 0.9942, 0.6636, 0.4019], ["Be", 0.006, 0.4225, 0.6834], ["Be", 0.7291, 0.1375, 0.3223], ["O", 0.1556, 0.827, 0.5302], ["Be", 0.9474, 0.5449, 0.7314], ["O", 0.1296, 0.3743, 0.3398], ["O", 0.9786, 0.5941, 0.5044], ["O", 0.6612, 0.1946, 0.2772], ["O", 0.2744, 0.4901, 0.7708], ["O", 0.2978, 0.8917, 0.6411], ["O", 0.6278, 0.1865, 0.8792], ["O", 0.3038, 0.1469, 0.6761], ["Be", 0.7976, 0.7573, 0.592], ["O", 0.0643, 0.5037, 0.7456], ["O", 0.0256, 0.2225, 0.7839], ["Be", 0.4123, 0.192, 0.4075], ["O", 0.2711, 0.2419, 0.5154], ["Be", 0.9465, 0.2457, 0.5037], ["Be", 0.2728, 0.0039, 0.8023], ["O", 0.5632, 0.7538, 0.3774], ["O", 0.4967, 0.343, 0.8394], ["O", 0.4279, 0.898, 0.5529], ["H", 0.9626, 0.9746, 0.2181], ["H", 0.5772, 0.1218, 0.2593], ["H", 0.8657, 0.4231, 0.2429], ["H", 0.1773, 0.6747, 0.2779], ["H", 0.394, 0.5925, 0.9199], ["H", 0.9709, 0.3083, 0.9068], ["H", 0.1336, 0.83, 0.855], ["H", 0.8576, 0.663, 0.8717]]}, "structure_after_r2scan": {"lattice_angstrom": [[11.0, 0.0, 0.0], [-5.5, 9.526, 0.0], [0.0, 0.0, 22.864]], "sites_fractional": [["Mo", 0.1851, 0.7057, 0.0688], ["S", 0.8513, 0.3725, 0.0003], ["S", 0.8521, 0.3725, 0.1363], ["Mo", 0.3514, 0.039, 0.069], ["S", 0.0189, 0.7052, 0.9997], ["S", 0.0182, 0.7063, 0.1367], ["Mo", 0.1852, 0.2055, 0.0692], ["S", 0.8511, 0.8722, 0.9995], ["S", 0.8514, 0.8718, 0.1354], ["Mo", 0.3516, 0.5387, 0.0695], ["S", 0.0207, 0.2058, 0.0007], ["S", 0.0181, 0.2065, 0.137], ["Mo", 0.5181, 0.873, 0.0694], ["S", 0.186, 0.5393, 0.0005], ["S", 0.1845, 0.5387, 0.1372], ["Mo", 0.5186, 0.3726, 0.0696], ["S", 0.186, 0.0401, 0.9997], ["S", 0.1837, 0.0373, 0.1357], ["Mo", 0.6849, 0.7052, 0.0684], ["S", 0.3521, 0.3719, 0.0014], ["S", 0.3516, 0.372, 0.1381], ["Mo", 0.8521, 0.0397, 0.0682], ["S", 0.5183, 0.7071, 0.0018], ["S", 0.5189, 0.7059, 0.1376], ["Mo", 0.6845, 0.2056, 0.0685], ["S", 0.3518, 0.8726, 0.0009], ["S", 0.3511, 0.8724, 0.1377], ["Mo", 0.8517, 0.5396, 0.0684], ["S", 0.5172, 0.2064, 0.0011], ["S", 0.5183, 0.2051, 0.1376], ["Mo", 0.0184, 0.8723, 0.0674], ["S", 0.6841, 0.5384, 0.0001], ["S", 0.686, 0.5398, 0.1373], ["Mo", 0.0189, 0.3724, 0.0684], ["S", 0.6841, 0.0386, 0.0005], ["S", 0.6859, 0.0399, 0.137], ["Be", 0.3166, 0.0419, 0.6363], ["O", 0.8817, 0.7103, 0.4257], ["Be", 0.5134, 0.0306, 0.853], ["Be", 0.6325, 0.7413, 0.4379], ["Be", 0.8275, 0.8356, 0.8353], ["Be", 0.595, 0.5618, 0.646], ["Be", 0.9659, 0.1407, 0.7163], ["Be", 0.5283, 0.1201, 0.7447], ["Be", 0.5229, 0.0356, 0.4523], ["O", 0.5137, 0.6057, 0.6899], ["Be", 0.3971, 0.8251, 0.6208], ["O", 0.5347, 0.8485, 0.6558], ["O", 0.8655, 0.8134, 0.6495], ["Be", 0.6979, 0.8499, 0.3352], ["O", 0.8265, 0.4509, 0.2734], ["Be", 0.9338, 0.7217, 0.6664], ["O", 0.879, 0.7178, 0.8402], ["O", 0.6629, 0.9708, 0.3292], ["Be", 0.1376, 0.6851, 0.4913], ["Be", 0.8241, 0.695, 0.354], ["Be", 0.7923, 0.2347, 0.586], ["O", 0.2412, 0.1776, 0.4151], ["O", 0.0643, 0.4875, 0.6223], ["Be", 0.91, 0.1183, 0.8353], ["O", 0.1102, 0.9693, 0.3294], ["O", 0.5782, 0.8232, 0.7694], ["O", 0.3126, 0.7519, 0.7318], ["Be", 0.9924, 0.2312, 0.3502], ["Be", 0.3947, 0.2135, 0.2911], ["Be", 0.8979, 0.3554, 0.4048], ["Be", 0.8532, 0.4318, 0.5016], ["Be", 0.9191, 0.4948, 0.6177], ["Be", 0.6934, 0.9924, 0.7574], ["O", 0.028, 0.0307, 0.7233], ["O", 0.4715, 0.8804, 0.8634], ["O", 0.6465, 0.4595, 0.6455], ["O", 0.0142, 0.0314, 0.2484], ["O", 0.9015, 0.224, 0.8856], ["O", 0.6451, 0.0408, 0.4927], ["O", 0.6627, 0.0994, 0.6082], ["O", 0.2297, 0.8801, 0.8555], ["Be", 0.175, 0.0739, 0.2656], ["O", 0.8538, 0.2343, 0.3585], ["Be", 0.6258, 0.4916, 0.419], ["Be", 0.5689, 0.3148, 0.4799], ["O", 0.531, 0.3303, 0.5458], ["Be", 0.1362, 0.8785, 0.47], ["O", 0.1516, 0.7741, 0.4258], ["Be", 0.3776, 0.2098, 0.5465], ["O", 0.4471, 0.0878, 0.8066], ["Be", 0.2887, 0.8008, 0.3865], ["Be", 0.3329, 0.0036, 0.3074], ["O", 0.2828, 0.6245, 0.3816], ["O", 0.2244, 0.1233, 0.8009], ["O", 0.7197, 0.4938, 0.763], ["O", 0.9694, 0.6955, 0.3309], ["Be", 0.5001, 0.6967, 0.6371], ["O", 0.6199, 0.6642, 0.5909], ["O", 0.9578, 0.6808, 0.7278], ["Be", 0.159, 0.121, 0.3586], ["O", 0.3026, 0.4468, 0.4643], ["O", 0.4161, 0.358, 0.7442], ["Be", 0.3097, 0.793, 0.8537], ["Be", 0.0548, 0.3173, 0.611], ["Be", 0.585, 0.6522, 0.5244], ["O", 0.8172, 0.8259, 0.3249], ["O", 0.3608, 0.6654, 0.5992], ["O", 0.4458, 0.9069, 0.4102], ["O", 0.8925, 0.3274, 0.4701], ["Be", 0.4141, 0.6144, 0.3587], ["Be", 0.6742, 0.9216, 0.4877], ["Be", 0.7498, 0.1654, 0.8674], ["O", 0.5633, 0.2483, 0.7102], ["Be", 0.2515, 0.3649, 0.5244], ["O", 0.6748, 0.5552, 0.3563], ["O", 0.5455, 0.5798, 0.7952], ["O", 0.231, 0.6378, 0.8375], ["O", 0.5778, 0.0219, 0.726], ["O", 0.2602, 0.8456, 0.3232], ["Be", 0.4171, 0.5015, 0.7449], ["Be", 0.0613, 0.0821, 0.7939], ["O", 0.9865, 0.0879, 0.3617], ["Be", 0.962, 0.5538, 0.3118], ["O", 0.2463, 0.224, 0.3019], ["Be", 0.4784, 0.8429, 0.7253], ["O", 0.8583, 0.7405, 0.5312], ["Be", 0.2602, 0.366, 0.3174], ["O", 0.2553, 0.647, 0.4965], ["O", 0.0088, 0.1627, 0.4707], ["Be", 0.1122, 0.832, 0.3287], ["Be", 0.6665, 0.3382, 0.2785], ["Be", 0.2117, 0.5338, 0.5951], ["Be", 0.432, 0.2614, 0.6999], ["O", 0.4837, 0.3555, 0.4267], ["O", 0.1059, 0.5704, 0.2843], ["O", 0.9425, 0.9958, 0.8393], ["Be", 0.6982, 0.4033, 0.703], ["O", 0.7324, 0.0476, 0.8237], ["Be", 0.6524, 0.3842, 0.5886], ["Be", 0.1809, 0.0483, 0.7225], ["O", 0.7853, 0.8997, 0.4506], ["Be", 0.7886, 0.6124, 0.4789], ["O", 0.7887, 0.7839, 0.7571], ["Be", 0.6588, 0.0128, 0.6646], ["O", 0.4158, 0.1324, 0.3462], ["O", 0.7264, 0.447, 0.466], ["O", 0.9528, 0.6495, 0.6137], ["Be", 0.106, 0.3642, 0.7534], ["Be", 0.6257, 0.7137, 0.7533], ["O", 0.0569, 0.9589, 0.468], ["O", 0.4111, 0.4962, 0.3236], ["O", 0.3128, 0.0701, 0.2499], ["Be", 0.835, 0.6632, 0.7713], ["Be", 0.5447, 0.4752, 0.3168], ["Be", 0.5563, 0.6408, 0.8564], ["Be", 0.9874, 0.7023, 0.5506], ["Be", 0.5734, 0.4495, 0.7896], ["Be", 0.3352, 0.3258, 0.446], ["O", 0.6747, 0.7886, 0.8677], ["O", 0.5374, 0.3557, 0.2784], ["Be", 0.358, 0.2671, 0.8018], ["O", 0.5498, 0.7663, 0.5006], ["O", 0.8549, 0.4197, 0.6845], ["Be", 0.9026, 0.8365, 0.4705], ["Be", 0.1371, 0.1261, 0.4735], ["O", 0.6337, 0.6128, 0.4671], ["O", 0.0395, 0.2902, 0.6834], ["O", 0.7916, 0.3777, 0.5727], ["Be", 0.2974, 0.5472, 0.8356], ["Be", 0.5759, 0.0233, 0.5545], ["Be", 0.9256, 0.0455, 0.4268], ["O", 0.4893, 0.1513, 0.4589], ["O", 0.9249, 0.229, 0.5711], ["Be", 0.2925, 0.9147, 0.5647], ["O", 0.2105, 0.9291, 0.7428], ["O", 0.4038, 0.5586, 0.8831], ["Be", 0.1336, 0.515, 0.3458], ["Be", 0.534, 0.2279, 0.8478], ["Be", 0.3967, 0.7408, 0.5302], ["Be", 0.8694, 0.9012, 0.7067], ["Be", 0.543, 0.8851, 0.3722], ["Be", 0.9605, 0.9623, 0.3138], ["O", 0.34, 0.0702, 0.5722], ["Be", 0.6079, 0.8739, 0.8396], ["Be", 0.2149, 0.614, 0.7671], ["Be", 0.2709, 0.5624, 0.4476], ["Be", 0.2482, 0.8381, 0.7075], ["O", 0.9862, 0.508, 0.3803], ["O", 0.8, 0.0213, 0.7039], ["O", 0.2037, 0.3946, 0.5803], ["Be", 0.9925, 0.6588, 0.4019], ["Be", 0.0021, 0.4139, 0.684], ["Be", 0.7275, 0.1319, 0.3223], ["O", 0.1543, 0.8212, 0.5304], ["Be", 0.943, 0.5363, 0.7321], ["O", 0.1284, 0.3684, 0.3394], ["O", 0.9775, 0.5881, 0.5045], ["O", 0.6589, 0.1886, 0.277], ["O", 0.2712, 0.482, 0.7718], ["O", 0.2944, 0.8852, 0.6422], ["O", 0.6228, 0.1778, 0.8808], ["O", 0.2969, 0.1402, 0.6759], ["Be", 0.7949, 0.7498, 0.5918], ["O", 0.0599, 0.4948, 0.7467], ["O", 0.0204, 0.2152, 0.7847], ["Be", 0.413, 0.1874, 0.4072], ["O", 0.2674, 0.2348, 0.5155], ["Be", 0.9426, 0.2383, 0.5034], ["Be", 0.2681, 0.997, 0.8037], ["O", 0.5614, 0.7474, 0.377], ["O", 0.4927, 0.3362, 0.8415], ["O", 0.4254, 0.8911, 0.554], ["H", 0.9614, 0.9709, 0.2165], ["H", 0.573, 0.1154, 0.2601], ["H", 0.8646, 0.4166, 0.2437], ["H", 0.1746, 0.6677, 0.2769], ["H", 0.3936, 0.5966, 0.9197], ["H", 0.9715, 0.316, 0.8975], ["H", 0.1283, 0.8213, 0.8563], ["H", 0.8509, 0.6532, 0.8723]]}, "definitions": "The barrier for holes is the channel's valence edge less the insulator's, and that for electrons is the insulator's conduction edge less the channel's. By our own rule, the glass's valence edge passes over one filled level for every 20 anions, which in oxides usually puts it 0.2 to 0.7 eV under the highest, and with nitrogen can put it further. Its conduction edge passes over up to as many empty levels that are spread over fewer than ten atoms.", "run_times": ["r²SCAN and HSE06 on the channel in our DFT code, 2 runs (3 to 12 atoms): 8 to 30 s each on 16 vCPUs (AMD EPYC, Intel Xeon).", "melt, quench and vibrations of the glass with PET-MAD, 6 runs (152 atoms): 3,662 to 5,825 s each on 4 vCPUs (AMD EPYC).", "r²SCAN relaxation of the glass in our DFT code, 6 runs (152 atoms): 61 to 230 s each on 16 vCPUs (AMD EPYC, Intel Xeon).", "levels of the glass in our DFT code, once with HSE06 and twice with dielectric-dependent PBE0, 6 runs (152 atoms): 126 to 235 s each on 16 vCPUs (AMD EPYC, Intel Xeon).", "melt and quench of the film with PET-MAD, 16 runs (180 atoms): 1,250 to 4,261 s each on 4 vCPUs (AMD EPYC, Intel Xeon).", "relaxation of the sheet on the film with PET-MAD and D3, 16 runs (216 atoms): 590 to 1,308 s each on 4 vCPUs (AMD EPYC, Intel Xeon).", "r²SCAN+rVV10 relaxation of the stack in our DFT code, 16 runs (216 atoms): 37 to 129 s each on 16 vCPUs (AMD EPYC, Intel Xeon)."]}